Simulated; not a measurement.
{"fragment": "CO", "formula": "CO", "face": "RhAl(110)", "about": "Part of a network of reactions for the thermal atomic layer deposition of RhAl on itself. The slab was cut from the crystal at rev-vdW-DF2's lattice (a = 2.990 Å), and is 6.4 Å thick, with its lowest 50% of atoms held and Al and Rh outermost. In rev-vdW-DF2 it had the lowest surface energy of 8 endings of 5 low-index faces that aren't polar, each in its smallest cell, at chemical potentials midway between those of the film's equilibria with its two neighbouring solids. In rev-vdW-DF2's tests of this slab with Cl, CO and an adatom, a finer k-mesh than the energies' moved an energy of adsorption by up to 0.04 eV (2.3%), a wider cell (where the site was the same) by 0.009 eV (0.5%), and more held layers by 0.06 eV (3.7%), where the percentages are of those energies' mean size.", "method": "Plane-wave PAW DFT. rev-vdW-DF2 made the structures and vibrations, from starts that learned potentials proposed, and r²SCAN+rVV10, optB88-vdW and RPBE are single points on those structures. optB88-vdW is close kin to rev-vdW-DF2, so their agreement shows little, and RPBE has no dispersion, so it binds large fragments too weakly. A star marks what is adsorbed. Each fragment is alone in its cell on a clean face, where a film that grows is crowded and rough. Energies are electronic, with no zero-point energy unless they say so. The slab is Al32Rh32, with its lowest 32 atoms held, in a cell of 1.01 nm² by 22.5 Å, with a dipole correction. Its k-mesh is 2×2 shifted for structures and 3×3 for energies, which are extrapolated from a Gaussian smearing of 0.2 eV. Each energy had a search for lower electronic states. rev-vdW-DF2's also tested for a magnet, and the other methods have spin only where it found one. Free molecules and solids were relaxed in rev-vdW-DF2 too, in cells and meshes of their own, and each method has one cutoff for them and the slab. Atoms count as bonded within 1.22 times the sum of their covalent radii plus 0.1 Å, and hollows of different stacking aren't told apart. Wavenumbers are with the slab held still, so by the reduced mass the stretch of a bond to one of its atoms is too low, by up to about half where that atom is much the lighter.", "search": "The learned potential PET-MAD relaxed 40 starts, which were made by docking it at random sites. It then tried 16 changes to the lowest. Another learned potential relaxed 48 more starts. DFT relaxed 3 of the proposed structures.", "known_errors": ["Against 9 binding energies of H, O and small molecules on Ru, Rh and Ir, derived from measurements, the mean absolute error was 0.33 eV (29% of the mean size) in rev-vdW-DF2, 0.49 (43%) in r²SCAN+rVV10, 0.33 (29%) in optB88-vdW and 0.29 (25%) in RPBE. In rev-vdW-DF2, all of them were too strong. RPBE's error is mostly that of NH₃ and two alkanes, which it binds too weakly or not at all. In rev-vdW-DF2, 7 differences between them of over 0.2 eV (0.61 on average) were 25% off, and 100% had the right sign. So rev-vdW-DF2 missed our pass mark (0.2 eV and 25%, with differences under 50% off and 85% right in sign). Trends between faces are barely tested. No measured case had a halogen, a precursor or a large ligand, or was on Mo or a compound.", "A random 75 early fragments were searched again, about three times as hard and from another seed. In rev-vdW-DF2 that found a state over 0.1 eV lower (3% of a mean formation energy) in 6 of them, by at most 0.8 eV. The larger ones among them had had about 50 to 65 starts on PET-MAD, where later ones have 112."], "adsorption_energy_eV": {"reaction": "CO(g) → CO*", "rev-vdW-DF2": -1.88, "r²SCAN+rVV10": -2.06, "optB88-vdW": -1.81, "RPBE": -1.52, "range": "0.54 eV, 30% of their mean size (0.25 eV without RPBE)", "signs": "agree"}, "formation_energy_eV": {"reaction": "CH4(g) + H2O(g) → CO* + 3 H2(g)", "rev-vdW-DF2": 0.87, "r²SCAN+rVV10": 1.01, "optB88-vdW": 0.82, "RPBE": 1.2, "range": "0.38 eV, 39% of their mean size (0.19 eV without RPBE)", "signs": "agree"}, "desorption": {"about": "Whole, by detailed balance with an ideal gas, assuming that every collision sticks with no barrier, on 15 sites a nm². It may react sooner. The adsorbate's atoms vibrate harmonically on a rigid slab, with imaginary modes and those under 50 cm⁻¹ raised to that, which understates the entropy of what is loosely bound.", "°C": [200, 300, 400], "rev-vdW-DF2_zero_point_change_on_adsorbing_eV": 0.07, "free_energy_of_adsorption_at_10_Pa_eV": {"rev-vdW-DF2": [-0.73, -0.51, -0.28], "r²SCAN+rVV10": [-0.91, -0.68, -0.46], "optB88-vdW": [-0.66, -0.44, -0.21], "RPBE": [-0.37, -0.15, 0.08]}, "log10_rate_constant_per_s": {"rev-vdW-DF2": [-3.6, -0.3, 2.0], "r²SCAN+rVV10": [-5.5, -1.9, 0.7], "optB88-vdW": [-2.9, 0.3, 2.5], "RPBE": [0.2, 2.9, 4.7], "range": [5.7, 4.8, 4.0], "range_without_RPBE": [2.6, 2.2, 1.8]}}, "in_rev-vdW-DF2": {"bonded": "C to 1 Rh", "bonds_to_the_slab_Å": {"C1–Rh(s)": [1.88]}, "own_bonds_Å": {"C1–O2": 1.15}, "bader_charge_e": -0.19, "bader_charges_e": {"C1": 0.92, "O2": -1.11}, "work_function_eV": {"clean": 5.05, "with_it": 5.16}, "d_band_centre_of_the_bonded_atoms_when_clean_eV": -1.61, "largest_move_of_a_slab_atom_Å": 0.2, "wavenumbers_cm-1": "55 58 397 397 424 1995", "poses_and_their_eV_above_it_on_the_structures_mesh": [["C to 1 Rh", 0.0], ["C to 2 Rh", 0.29]], "structure_Å": "C1 0.00 0.00 1.89; O2 0.00 0.00 3.05; Rh(s) 0.00 0.01 0.02"}, "run_times": ["a search for a fragment's poses with the learned potential PET-MAD (66 atoms): 90 s on 16 vCPUs (AMD EPYC).", "relaxations with a learned potential, and not DFT (66 atoms): 3 s on one shared H100.", "rev-vdW-DF2 relaxation of a slab, 4 runs (64 to 66 atoms): 21 to 216 s each on 16 vCPUs (AMD EPYC, Intel Xeon).", "rev-vdW-DF2 single point on a slab, with a search for lower electronic states, 3 runs (64 to 66 atoms): 12 to 200 s each on 16 vCPUs (AMD EPYC).", "r²SCAN+rVV10 single point on a slab, with a search for lower electronic states, 2 runs (64 to 66 atoms): 55 to 120 s each on 16 vCPUs (AMD EPYC, Intel Xeon).", "optB88-vdW single point on a slab, with a search for lower electronic states, 2 runs (64 to 66 atoms): 19 to 33 s each on 16 vCPUs (AMD EPYC).", "RPBE single point on a slab, with a search for lower electronic states, 2 runs (64 to 66 atoms): 16 to 22 s each on 16 vCPUs (AMD EPYC).", "rev-vdW-DF2 force constants of an adsorbate by finite differences in the DFT code (66 atoms): 152 s on 16 vCPUs (AMD EPYC)."]}